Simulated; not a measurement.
{"formula": "Cs3TlMn2Cl9", "space_group": "P-3m1", "property": "electric field gradients and quadrupole couplings", "method": {"name": "r²SCAN+U+rVV10 (U = 1.7 eV on Mn)", "program": "dft", "known_error": "In our tests on 74 crystals, none a known magnet or with a U, 83 quadrupole couplings lay typically 10% from the measured ones, but small ones can be far off, and in four salts with nearly degenerate d orbitals Fe's Mössbauer splittings were mostly 1.6 to 3 times too large."}, "notes": ["The gradients are for atoms at rest. Vzz is the tensor's principal value of largest size. A coupling is the size of eQVzz/h, for the isotope's tabulated quadrupole moment Q (Stone, IAEA, INDC(NDS)-0833, 2021). A site's number counts its element's sites in the structure's order.", "Spin–orbit coupling is left out, which can move the gradients at and beside Tl. In our tests it moved some heavy elements' by next to nothing, and Bi's in Bi₂Se₃ by over half.", "We haven't compared a gradient at Tl with measurement, so the known error doesn't cover it.", "The gradients are those of the magnetic state, whose order, uneven filling of the orbitals or slight distortion can give a site a gradient or an asymmetry that the structure's symmetry forbids. Where it makes a site's atoms differ, the largest is given. An NQR line leaves out the hyperfine field of that order, which would split it.", "The remaining notes are on the crystal's structure and ground state.", "r²SCAN+U+rVV10 can choose the wrong magnetic order, or give one to a crystal that really has none."], "caution": "Some of these results are doubtful; see the notes after them.", "structure": {"cell": {"a": 7.361, "c": 9.069}, "sites": [["Cs", "1a", 0, 0, 0], ["Cs", "2d", "1/3", "2/3", 0.3343], ["Tl", "1b", 0, 0, 0.5], ["Mn", "2d", "1/3", "2/3", 0.8446], ["Cl", "3e", 0.5, 0, 0], ["Cl", "6i", 0.1764, 0.8236, 0.6829]], "relaxed_in": "r²SCAN+U+rVV10 (U = 1.7 eV on Mn)", "starting_structure": "a calculated one from the Alexandria database"}, "values": {"sites": {"Cs1": {"Vzz_1e21_V_per_m2": 0.35, "asymmetry": 0.0, "isotope": "133Cs", "quadrupole_coupling_size_MHz": 0.029, "highest_NQR_line_MHz": 0.006}, "Cs2": {"Vzz_1e21_V_per_m2": 0.1, "asymmetry": 0.0, "isotope": "133Cs", "quadrupole_coupling_size_MHz": 0.0079, "highest_NQR_line_MHz": 0.0017}, "Tl": {"Vzz_1e21_V_per_m2": -2.09, "asymmetry": 0.0}, "Mn": {"Vzz_1e21_V_per_m2": 0.14, "asymmetry": 0.0, "isotope": "55Mn", "quadrupole_coupling_size_MHz": 1.13, "highest_NQR_line_MHz": 0.34}, "Cl1": {"Vzz_1e21_V_per_m2": 10.7, "asymmetry": 0.02, "Vzz_axis": "towards a neighbouring Mn", "isotope": "35Cl", "quadrupole_coupling_size_MHz": 21.1, "highest_NQR_line_MHz": 10.6}, "Cl2": {"Vzz_1e21_V_per_m2": 12.4, "asymmetry": 0.01, "Vzz_axis": "towards a neighbouring Mn", "isotope": "35Cl", "quadrupole_coupling_size_MHz": 24.4, "highest_NQR_line_MHz": 12.2}}}, "ground_state": {"method": "r²SCAN+U+rVV10", "program": "dft", "energy_above_hull_meV_per_atom": 27, "magnetic_order": "antiferromagnetic"}, "notes_on_the_results": {"notes": ["By Löwdin's projections, Cl1's p orbital along the axis of Vzz holds 1.80 electrons, and the two across it 1.89 each on average; Cl2's p orbital along the axis of Vzz holds 1.71 electrons, and the two across it 1.88 each on average. These counts move charge from anions to cations, so they compare only between sites with like neighbours, and to about 0.03 electron. In our tests an imbalance of under 0.2 electron followed the gradient poorly.", "At Cs1, Cs2, Tl and Mn, a coarser mesh of k-points may change the gradient by up to a quarter, or by 0.04 × 10²¹ V/m² where it is small.", "The remaining notes are on the crystal's structure and ground state.", "The electrons with a U may settle in several states, and this is the lowest that a search found in this cell.", "The ground state's Fermi level lies about 1.1 eV below a gap of about 2.8 eV, with 2 holes between them for every 30 atoms.", "The crystal comes out as a metal with its U, which suits insulators: a U favours moments, and an order of charges or orbitals that would open a gap can be missed."]}, "run_times": {"this_property": ["r²SCAN+U+rVV10 single point with electric field gradients, 2 runs (30 atoms, spin-polarised): 61 s (72 k-points) and 79 s (144 k-points) on 16 vCPUs (Intel Xeon).", "r²SCAN+U+rVV10 single point (30 atoms, 144 k-points, spin-polarised): 1.8 min on 16 vCPUs (Intel Xeon).", "Together these used 66 vCPU-minutes."]}}